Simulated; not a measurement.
{"formula": "SrMgAgAu", "space_group": "R3m", "property": "Mössbauer parameters", "of": {"nucleus": "197Au"}, "method": {"name": "r²SCAN", "program": "dft", "known_error": "Those of linear gold(I) were 11 to 38% too small, and those of square-planar gold(III) up to 1.9 mm/s off, most of all where the measured one is near zero."}, "notes": ["Spin–orbit coupling is left out, which can move the gradients at and beside Au. In our tests it moved some heavy elements' by next to nothing, and Bi's in Bi₂Se₃ by over half.", "The line was fitted to shifts from −1.47 to +2.45 mm/s, so one outside that range may be further off."], "values": {"sites": {"Au": {"isomer_shift_mm_per_s": null, "quadrupole_splitting_mm_per_s": 2.17, "Vzz_1e21_V_per_m2": 20.4, "asymmetry": 0, "Vzz_axis": "along c"}}}, "structure": {"cell": {"a": 4.709, "c": 15.874}, "sites": [["Sr", "3a", 0, 0, 0], ["Mg", "3a", 0, 0, 0.4939], ["Ag", "3a", 0, 0, 0.2029], ["Au", "3a", 0, 0, 0.7977]], "relaxed_in": "r²SCAN", "starting_structure": "a calculated one from the Alexandria database"}, "ground_state": {"method": "r²SCAN", "program": "dft", "energy_above_hull_meV_per_atom": 38, "magnetic_order": "none"}, "notes_on_the_results": {"notes": ["The parameters are for atoms at rest. Velocities are for the γ ray of 77.3 keV. The splitting has the sign of eQVzz, for the ground level's tabulated quadrupole moment Q of +547 mb (Stone, IAEA, INDC(NDS)-0833, 2021).", "At Au the isomer shift comes out as +5.53 mm/s.", "By Löwdin's projections in the DFT code, Au's d orbitals hold 9.77 electrons, and dxy + dx²−y² − (dxz + dyz)/2 − dz² is 0.00, with z along the axis of Vzz. These counts move charge from anions to cations, so they compare only between sites with like neighbours, and to about 0.03 electron. A positive imbalance makes Vzz more positive, but uneven p orbitals, which aren't counted, often outweigh it.", "The isomer shift is against a source in Pt, from the density at the nucleus by a straight line that is fitted to the measured shifts of 12 sites. It misses those by nearly a fifth of their range, so the shift isn't given as a value."]}, "run_times": {"this_property": ["r²SCAN single point with electric field gradients (4 atoms, 12,348 k-points): 4.5 min on 4 vCPUs (Intel Xeon).", "r²SCAN single point with electric field gradients on a coarser k-mesh as a check (4 atoms, 17×17×17 k-mesh): 1.9 min on 4 vCPUs (Intel Xeon).", "r²SCAN single point (4 atoms, 1,960 k-points): 23 s on 4 vCPUs (Intel Xeon).", "Together these used 27 vCPU-minutes."]}}